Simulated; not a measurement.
{"formula": "Ag2HgSiTeSe3", "space_group": "Cm", "property": "Seebeck coefficient against doping and temperature", "of": {"carriers": "holes"}, "method": {"name": "Boltzmann equation at a constant relaxation time, on r²SCAN's bands with spin–orbit coupling and without rVV10", "program": "The DFT code and BoltzTraP2 26.3.1", "known_error": "In our tests on 18 doped crystals with gaps under 1 eV in r²SCAN, it missed 76 measured coefficients by 24 μV/K in the median, and nine in ten by under 100."}, "notes": ["BoltzTraP2 interpolated the bands from 415 k-points that symmetry leaves distinct, and misses further points near the edges by about 1 meV.", "The undoped values hang on the gap, and the coefficient above all on the assumption that electrons and holes have the same relaxation time. At 300 K they hold only for a perfect crystal, since a real one's defects can outnumber so few carriers.", "Each mass is that of one parabolic band with as many holes and the same conductivity or Seebeck coefficient. Those are of the holes alone, and count the undoped crystal's own among them.", "The values without an axis are for grains of all orientations side by side. In so low a symmetry the axes are the conductivity's principal ones, which are found anew at each doping and temperature.", "While one sign of carrier conducts, the coefficient depends on how the relaxation time changes with energy, and not on its length. The second set of values has scattering in proportion to the density of states, which in doped crystals missed measurements by more, nearly always falling short, and sometimes had the wrong sign.", "The highest power factor is sought among the dopings of 10¹⁷ to 10²¹ per cm³ that give the coefficient the carriers' own sign, and leave the Fermi level within 0.5 eV of the gap.", "Doping only moves the Fermi level in the static crystal's bands, which is crude at 10²¹ per cm³. Phonon drag and polarons are left out, and whether the crystal can be so doped or so heated isn't calculated.", "The remaining notes are on the crystal's structure and ground state.", "r²SCAN+rVV10 puts Cu's and Ag's filled d levels too high, so such a compound's gap is typically 0.6 to 1.1 eV too narrow, and can close."], "caution": "Some of these results are doubtful; see the notes after them.", "structure": {"cell": {"a": 8.509, "b": 8.251, "c": 7.282, "beta": 124.3}, "sites": [["Ag", "4b", 0, 0.2202, 0], ["Hg", "2a", 0.4348, 0, 0.4897], ["Si", "2a", 0.9454, 0, 0.4789], ["Te", "2a", 0.3035, 0, 0.7594], ["Se", "2a", 0.828, 0, 0.6915], ["Se", "4b", 0.3619, 0.2784, 0.2511]], "relaxed_in": "r²SCAN+rVV10", "starting_structure": "a calculated one from the Open Quantum Materials Database"}, "values": {"net_doping_per_cm3": [1e+18, 1e+19, 1e+20, 1e+21], "seebeck_coefficient_microvolt_per_K": {"300 K": [576, 382, 201, 50], "600 K": [-60, 404, 273, 92], "900 K": [-117, 42, 296, 124]}, "seebeck_coefficient_with_scattering_by_density_of_states_microvolt_per_K": {"300 K": [380, 280, 127, 35], "600 K": [-272, -266, 183, 65], "900 K": [-162, -202, -92, 84]}, "seebeck_coefficient_by_axis_microvolt_per_K": {"best conducting": {"300 K": [581, 386, 204, 50], "600 K": [69, 433, 274, 90], "900 K": [-41, 150, 300, 118]}, "second": {"300 K": [562, 372, 196, 54], "600 K": [-166, 360, 278, 102], "900 K": [-199, -70, 293, 137]}, "third": {"300 K": [563, 372, 188, 37], "600 K": [-231, 287, 255, 93], "900 K": [-176, -131, 264, 153]}}, "conductivity_over_relaxation_time_1e18_per_ohm_m_s": {"300 K": [0.036, 0.36, 3.6, 29], "600 K": [0.18, 0.35, 3.2, 27], "900 K": [1.0, 0.84, 2.9, 24]}, "conductivity_over_relaxation_time_by_axis_1e18_per_ohm_m_s": {"best conducting": {"300 K": [0.079, 0.79, 7.9, 67], "600 K": [0.29, 0.76, 7.1, 61], "900 K": [1.5, 1.4, 6.4, 53]}, "second": {"300 K": [0.018, 0.18, 1.7, 14], "600 K": [0.14, 0.18, 1.5, 13], "900 K": [0.84, 0.59, 1.4, 13]}, "third": {"300 K": [0.012, 0.12, 1.1, 7.0], "600 K": [0.13, 0.12, 0.92, 6.6], "900 K": [0.74, 0.51, 0.84, 6.5]}}, "undoped_seebeck_coefficient_microvolt_per_K": {"300 K": -351, "600 K": -169, "900 K": -130}, "undoped_seebeck_coefficient_with_scattering_by_density_of_states_microvolt_per_K": {"300 K": -512, "600 K": -240, "900 K": -157}, "undoped_seebeck_coefficient_by_axis_microvolt_per_K": {"best conducting": {"300 K": -223, "600 K": -83, "900 K": -61}, "second": {"300 K": -447, "600 K": -227, "900 K": -205}, "third": {"300 K": -475, "600 K": -263, "900 K": -179}}, "undoped_conductivity_over_relaxation_time_1e18_per_ohm_m_s": {"300 K": 0.0039, "600 K": 0.23, "900 K": 1.1}, "undoped_conductivity_over_relaxation_time_by_axis_1e18_per_ohm_m_s": {"best conducting": {"300 K": 0.0054, "600 K": 0.32, "900 K": 1.5}, "second": {"300 K": 0.0034, "600 K": 0.19, "900 K": 0.89}, "third": {"300 K": 0.0029, "600 K": 0.18, "900 K": 0.78}}, "undoped_carriers_of_each_sign_per_cm3": {"300 K": 1.5e+16, "600 K": 1.1e+18, "900 K": 6.1e+18}, "fermi_level_below_the_valence_band_top_eV": {"300 K": [-0.1, -0.04, 0.04, 0.17], "600 K": [-0.24, -0.14, -0.02, 0.16], "900 K": [-0.31, -0.25, -0.09, 0.14]}, "conductivity_mass_in_electron_masses": {"300 K": [0.78, 0.78, 0.79, 0.96], "600 K": [0.87, 0.87, 0.89, 1.0], "900 K": [0.99, 0.99, 1.0, 1.2]}, "seebeck_mass_in_electron_masses": {"300 K": [1.9, 2.0, 2.1, 1.7], "600 K": [1.9, 1.9, 1.9, 1.6], "900 K": [1.8, 1.8, 1.8, 1.6]}, "highest_power_factor_over_relaxation_time_1e10_W_per_m_K2_s": {"300 K": 16, "600 K": 31, "900 K": 42}, "doping_at_that_power_factor_per_cm3": {"300 K": 2e+20, "600 K": 4e+20, "900 K": 5e+20}, "seebeck_coefficient_at_that_power_factor_microvolt_per_K": {"300 K": 144, "600 K": 170, "900 K": 175}, "gap_of_these_bands_eV": 0.32}, "ground_state": {"method": "r²SCAN+rVV10", "program": "dft", "energy_above_hull_meV_per_atom": 51, "magnetic_order": "none"}, "notes_on_the_results": {"notes": ["The undoped crystal's own electrons and holes change the coefficient by 10 μV/K or more up to 10¹⁹ per cm³ at 600 K and up to 10²⁰ at 900 K, and the second set's often at heavier doping and lower temperature too. Those values, of which some even have their sign reversed, hang on the gap, and on giving electrons and holes the same relaxation time. r²SCAN usually makes a gap too narrow. HSE06 gives these bands a gap of 0.81 eV.", "The bands have a gap of 0.32 eV, against a gap of 0.32 eV without spin–orbit coupling.", "Within 0.3 eV of their top, the valence bands have maxima at a point near k = (0.83, 0, −0.25) (2 valleys, in one spin–orbit branch), at Γ (one valley, 0.03 eV lower) and at a point near k = (0.83, 0, −0.25) (2 valleys, in one spin–orbit branch, 0.04 eV lower). Here k is in the reciprocal axes of the conventional cell. Valleys with a barrier of under 15 meV between them count as one. Where the coupling parts the spins, a valley that is named for a point may lie beside it.", "The remaining notes are on the crystal's structure and ground state.", "The crystal's relaxation moved far from the starting structure."]}, "run_times": {"this_property": ["r²SCAN single point, 2 runs (8 atoms): 6 s (45 k-points) and 19 s (180 k-points) on 4 vCPUs.", "r²SCAN single point with band energies (8 atoms, 120 k-points, bands at 195 k-points): 21 s on 16 vCPUs (AMD EPYC).", "r²SCAN single point with band energies (8 atoms, 120 k-points, bands at 15 k-points): 47 s on 4 vCPUs (Intel Xeon Platinum 8124M).", "r²SCAN+SOC single point with band energies, 4 runs (8 atoms, 100 k-points): from 22 s (bands at 33 k-points) to 61 s (bands at 191 k-points) on 16 vCPUs (AMD EPYC), summing to 2.9 min.", "BoltzTraP2, band interpolation and Boltzmann transport (8 atoms, 10 bands, 415 irreducible k-points): 35 s on 4 vCPUs (AMD EPYC).", "BoltzTraP2, band interpolation and search for valleys (8 atoms, 10 bands, 415 irreducible k-points): 31 s on 4 vCPUs (AMD EPYC).", "Together these used 61 vCPU-minutes."]}}